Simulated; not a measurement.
{"formula": "TiTaRh2", "space_group": "P4/mmm", "property": "relaxed structure and formation energy", "method": {"name": "r²SCAN", "program": "dft", "known_error": "On alloys and other crystals with few anions or none in our tests, it missed measured formation enthalpies by 0.05 eV per atom and volumes by 1.5% on average. Its competing phases and elements may have used any of our builds. Put on one zero, their energies agreed within 0.13 meV per atom in nine of ten, but about one magnetic run in fifty ended in another state."}, "notes": ["A learned potential took the relaxation's first steps, and DFT finished it. No distortion of lower symmetry was looked for, except any that an order of spins or orbitals brings, so the crystal may be unstable against one.", "The values with spin–orbit coupling rest on a further run, with no atom moved. All the others leave it out.", "The hull is built from a list of measured and predicted phases of these elements, in the same method. Most of those were relaxed by a learned potential and then loosely by DFT, which in a few left the potential's cell as it was.", "In our tests the cohesive energies of 22 transition metals missed by 0.4 eV per atom on average, and a compound carries its elements' errors in proportion.", "The states at the Fermi level are averaged over about 0.1 eV.", "The formation energy is relative to ω-Ti (lower in r²SCAN than its usual form), bcc Ta and fcc Rh.", "Our list of phases has no other structure of this formula, so none was compared."], "values": {"formation_energy_eV_per_atom": -0.67, "energy_above_hull_meV_per_atom": 13, "cohesive_energy_eV_per_atom": 6.55, "band_gap_eV": 0.0, "states_at_fermi_level_per_eV_per_atom": 0.4, "unenhanced_sommerfeld_coefficient_mJ_per_K2_per_mol_of_atoms": 0.95, "density_g_per_cm3": 11.92, "volume_Å3_per_atom": 15.14, "magnetic_order": "none", "formation_energy_with_spin_orbit_eV_per_atom": -0.669, "band_gap_with_spin_orbit_eV": 0.0, "states_at_fermi_level_with_spin_orbit_per_eV_per_atom": 0.4, "dimensions_of_bonding": 3, "is_polar": false, "nearest_neighbours_Å": {"Ti–Rh": 2.6, "Ta–Rh": 2.85}, "neighbours": {"Ti": "8 Rh at 2.60 Å and 4 Ti at 2.92 Å [distorted cuboctahedron]", "Ta": "8 Rh at 2.85 Å and 4 Ta at 2.92 Å [cuboctahedron]", "Rh": "4 Ti at 2.60 Å, 4 Ta at 2.85 Å and 4 Rh at 2.92 Å"}, "shortest_distances_of_other_pairs_Å": {"Ti–Ta": 3.55}, "lowest_mixture_of_other_formulas": [{"formula": "Ti9Rh11", "space_group": "I4/m", "share_of_atoms": 0.556, "formation_energy_eV_per_atom": -0.842, "structure_is_from": "our own calculations"}, {"formula": "Ta3Rh", "space_group": "Pm-3n", "share_of_atoms": 0.244, "formation_energy_eV_per_atom": -0.364, "structure_is_by_analogy": true}, {"formula": "TaRh2", "space_group": "I4_1/amd", "share_of_atoms": 0.2, "formation_energy_eV_per_atom": -0.633, "structure_is_from": "our own calculations"}], "energy_above_that_mixture_meV_per_atom": 13}, "structure": {"cell": {"a": 2.919, "c": 7.106}, "sites": [["Ti", "1a", 0, 0, 0], ["Ta", "1b", 0, 0, 0.5], ["Rh", "2h", 0.5, 0.5, 0.2236]], "relaxed_in": "r²SCAN", "before_relaxation": {"source": "a calculated one from the Alexandria database", "space_group": "P4/mmm", "cell": {"a": 2.926, "c": 7.207}, "sites": [["Ti", "1a", 0, 0, 0], ["Ta", "1b", 0, 0, 0.5], ["Rh", "2h", 0.5, 0.5, 0.2254]]}}, "notes_on_the_results": {"notes": ["The relaxed crystal is itself among the listed phases, one from Alexandria.", "No lower state came from starting with parallel or opposed spins. The first, coarse run had moments, which died in the relaxation."]}, "run_times": {"relaxation_and_ground_state": ["The learned potential PET-MAD, first guess at the structure, which DFT may not use (4 atoms): 11 s on 4 vCPUs (AMD EPYC).", "r²SCAN single point, 9 runs: from 5 s (4 atoms, 144 k-points, spin-polarised) to 27 s (8 atoms, 288 k-points, spin-polarised, light settings) on 4 vCPUs (AMD EPYC), summing to 1.9 min.", "r²SCAN relaxation, 2 runs (4 atoms, 600 k-points, spin-polarised, 8 steps): 22 to 23 s each on 4 vCPUs (AMD EPYC).", "r²SCAN relaxation (4 atoms, 3,468 k-points, 4 steps): 7 s on 16 vCPUs (AMD EPYC).", "r²SCAN single point with band energies (4 atoms, 726 k-points, bands at 325 k-points): 12 s on 4 vCPUs (AMD EPYC).", "r²SCAN single point with density of states (4 atoms, 2,250 k-points): 15 s on 4 vCPUs (AMD EPYC).", "r²SCAN+SOC single point with density of states (4 atoms, 2,250 k-points): 15 s on 16 vCPUs (AMD EPYC).", "Together these used 19 vCPU-minutes."]}}